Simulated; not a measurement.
{"formula": "Ce4ReBr5", "space_group": "C2/m", "property": "Bader charges", "method": {"name": "r²SCAN+U (U = 1 eV on Ce), with Bader's analysis of the density", "program": "our DFT code", "known_error": "In our tests on over 100 crystals, our DFT code's and VASP's mean charges of an element differed by 0.01 e in the median, and by about 0.3 e at most, in perchlorates, where our DFT code's match a calculation with all the electrons."}, "notes": ["Sites are numbered by element in the order of the structure's list, and are given only where an element's atoms differ by 0.05 e or more.", "A Bader charge is not an oxidation state: in a salt it's usually smaller, and in an alloy it also counts how the atoms share the space.", "Our own script averages the atoms' charges, and gives any maximum of the density on a bond between two like atoms of a non-metal or metalloid to those atoms.", "Electrons between the atoms, as in an electride, count as an atom's unless the density has a maximum there.", "The values leave out spin–orbit coupling.", "The remaining notes are on the crystal's structure and ground state.", "r²SCAN+U can choose the wrong magnetic order, or give one to a crystal that really has none."], "caution": "The crystal's structure or ground state is in some doubt; see the notes after the results.", "structure": {"cell": {"a": 18.683, "b": 4.275, "c": 9.052, "beta": 106.24}, "sites": [["Ce", "4i", 0.1449, 0, 0.08], ["Ce", "4i", 0.4964, 0, 0.7674], ["Re", "2a", 0, 0, 0], ["Br", "2c", 0, 0, 0.5], ["Br", "4i", 0.3311, 0, 0.1507], ["Br", "4i", 0.3277, 0, 0.67]], "relaxed_in": "r²SCAN+U (U = 1 eV on Ce)", "starting_structure": "a calculated one from the Alexandria database"}, "values": {"mean_charges_e": {"Ce": 1.46, "Re": -2.06, "Br": -0.75}, "charges_of_unlike_sites_e": {"Ce1": 1.4, "Ce2": 1.52, "Br1": -0.8, "Br2": -0.76, "Br3": -0.72}, "mean_basin_volumes_Å3": {"Ce": 23.9, "Re": 35.2, "Br": 40.9}}, "ground_state": {"method": "r²SCAN+U", "program": "our DFT code", "energy_above_hull_meV_per_atom": 0, "magnetic_order": "ferromagnetic", "kind_of_order_is_decided_in_this_method": false}, "notes_on_the_results": {"notes": ["The basins leave out 3% of the cell, where the density is under 0.001 electrons per bohr³.", "The remaining notes are on the crystal's structure and ground state.", "The lowest calculated mixture of competing phases rests on the fitted energy of Ce, with which that metal's compounds are usually off by 0.1 eV for each of its atoms, and seldom by over 0.3. Alloys and other metal-rich compounds of Ce are left out in r²SCAN+U, and one of them might lower the mixture.", "The magnetic order is undecided, since the lowest states are too close to rank with confidence.", "An order of the f orbitals shifts atoms by up to 0.02 Å, which is averaged out in the structure that is given.", "The crystal comes out as a metal with its U, which suits insulators: a U favours moments, and an order of charges or orbitals that would open a gap can be missed."]}, "run_times": {"this_property": ["Our DFT code, r²SCAN+U single point with Bader charges, with its SCF unconverged (10 atoms, 360 k-points, spin-polarised): 4.9 min on 16 vCPUs (AMD EPYC).", "Our DFT code, r²SCAN+U single point with Bader charges (10 atoms, 360 k-points, spin-polarised): 40 min on 32 vCPUs (Intel Xeon).", "Together these used 23 vCPU-hours."]}}